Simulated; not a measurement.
{"property": "how strain changes a hop's barrier", "host": "SiGe ordered as zinc blende", "formula": "SiGe", "defect": "an interstitial He", "symbol": "He_i", "method": "Plane-wave PAW DFT, in a supercell of 256 sites with one k-point away from Γ, Gaussian smearing of 0.01 eV and no symmetry, at 0 K and without vibrations, dispersion or spin–orbit coupling. The starts are the lowest form and the highest saddle of the lowest path for long-range travel that a search with elastic bands had found in r²SCAN, without strain and with an older build. r²SCAN relaxed the atoms to 0.005 eV/Å without strain, and to 0.01 at each strain of the series. The saddle, to twice those forces, came from a minimum-mode search that tested its curvature and order once but not its ends, and was mostly followed by relaxations across that mode and our own Newton steps along it. HSE06 and PBEsol each moved the atoms again, without strain. Each method has its own lattice and elastic constants, and its cutoff's middle is 450 eV in r²SCAN, 390 eV in HSE06 and 390 eV in PBEsol. Each relaxed cell was searched for lower electronic states. A strained one starts from the unstrained structure and magnetic order, so another form may come lower under strain. Dipoles come from the stress less the perfect supercell's, averaged over the defect's own symmetry.", "known_error": "This kind missed its check against measurements. The main methods missed five measured migration volumes, all small, by 93% of their mean size on average. Only one was in a host with a gap, germanium, where r²SCAN has the right sign but over twice the size. No saddle's anisotropy was checked. A migration volume can depend on the supercell's size, mostly in oxides and Ge. In r²SCAN a larger supercell changed 13 of 77 migration volumes by over 10% and 0.5 Å³, with a median of 19% among those. Ten of them were among the 32 in oxides, and two among the five in Ge.", "definitions": "Strain and stress are positive in tension. The conventional cell's a lies along x and its b in the plane of x and y, and tensors are listed as xx, yy, zz, yz, xz and xy. The elastic dipole is minus the formation energy's slope in the strain, with the atoms' chemical potentials fixed. The relaxation volume is that energy's slope in the pressure, where 1 Å³ is 6.24 meV/GPa. It's the crystal's change of volume at a fixed number of sites. An atom's listed neighbours are only its nearest, and may leave out bonds that are over about a tenth longer. The barrier is the saddle's energy over the lowest form's, which needn't lie beside it, and leaves out the defect's formation. The migration dipole is the saddle's less the mean over the lowest form's orientations, and a positive migration volume means that pressure raises the barrier. Under biaxial strain the crystal is a film on the named plane with a free face, and under uniaxial stress a bar along the named direction with free sides, both by linear elasticity. Slopes are for the printed orientation under each equivalent plane or direction. The series takes at each sign the one that lowers the energy most, as if the defect could turn, and does so for the form and the saddle separately, so it gives the easiest copy of this hop, which needn't be enough for long-range travel. The barrier's slopes hold only while a strain splits the lowest form's orientations by less than kT.", "notes": ["Another form lay within 0.15 eV of the lowest, and could fall below it under strain.", "This charge needn't be the stable one at a given Fermi level."], "host_crystal": {"space_group": "F-43m", "a_b_c_Å": {"r²SCAN": [5.547, 5.547, 5.547], "HSE06": [5.551, 5.551, 5.551], "PBEsol": [5.54, 5.54, 5.54]}, "volume_per_atom_Å3": {"r²SCAN": 21.33, "HSE06": 21.38, "PBEsol": 21.25}, "bulk_modulus_GPa": {"r²SCAN": 84, "HSE06": 85, "PBEsol": 81}, "elastic_constants_in_r²SCAN_GPa": {"C11": 149, "C12": 52, "C44": 77}, "band_gap_eV": {"r²SCAN": 0.77, "HSE06": 1.1, "PBEsol": 0.46}, "gap_under_pressure_meV_per_GPa": {"r²SCAN": -17.5, "HSE06": -17.6, "PBEsol": -19.4}}, "lowest_form": {"charge": 0, "net_spin_μB": 0, "structure_in_r²SCAN": {"point_group_within_0.04_Å": "-43m", "in_words": "One He lies between the sites, with 4 Si at 2.45 Å and 6 Ge at 2.79 Å.", "nearest_atoms_Å": ["He 0.00 0.00 0.00", "Si -1.41 1.41 -1.41", "Si 1.41 -1.41 -1.41", "Si 1.41 1.41 1.41", "Si -1.41 -1.41 1.41", "Ge 0.00 -2.79 0.00", "Ge -2.79 0.00 0.00", "Ge 0.00 2.79 0.00", "Ge 2.79 0.00 0.00", "Ge 0.00 0.00 -2.79", "Ge 0.00 0.00 2.79"]}, "Bader_charges_and_volumes_in_r²SCAN": "He -0.08 e and 5.6 Å³; the perfect host's Ge -0.35 e and 23.4 Å³; the perfect host's Si +0.35 e and 19.2 Å³", "elastic_dipole_eV": {"r²SCAN": [2.3, 2.3, 2.3, 0.0, 0.0, 0.0], "HSE06": [2.2, 2.2, 2.2, 0.0, 0.0, 0.0], "PBEsol": [2.1, 2.1, 2.1, 0.0, 0.0, 0.0]}, "relaxation_volume_Å3": {"r²SCAN": 4.4, "HSE06": 4.2, "PBEsol": 4.1}}, "saddle": {"charge": 0, "net_spin_μB": 0, "structure_in_r²SCAN": {"point_group_within_0.04_Å": "3m", "in_words": "One He lies between the sites, with 3 Si at 2.37 Å and 3 Ge at 2.37 Å.", "nearest_atoms_Å": ["He 0.00 0.00 0.00", "Ge -2.12 -0.75 -0.75", "Ge 0.75 2.12 -0.75", "Si -0.72 0.72 -2.14", "Ge 0.75 -0.75 2.12", "Si -0.72 -2.14 0.72", "Si 2.14 0.72 0.72"]}, "Bader_charges_and_volumes_in_r²SCAN": "He -0.09 e and 5.6 Å³", "elastic_dipole_eV": {"r²SCAN": [3.6, 3.6, 3.6, -1.9, 1.9, 1.9], "HSE06": [3.5, 3.5, 3.5, -1.9, 1.9, 1.9], "PBEsol": [3.3, 3.3, 3.3, -1.8, 1.8, 1.8]}, "relaxation_volume_Å3": {"r²SCAN": 6.9, "HSE06": 6.7, "PBEsol": 6.5}}, "hop": {"largest_moves_between_its_ends": "He by (-1.4, 1.4, 1.4) Å", "barrier_eV": {"r²SCAN": 0.72, "HSE06": 0.7, "PBEsol": 0.65}, "migration_dipole_eV": {"r²SCAN": [1.3, 1.3, 1.3, -1.9, 1.9, 1.9], "HSE06": [1.3, 1.3, 1.3, -1.9, 1.9, 1.9], "PBEsol": [1.2, 1.2, 1.2, -1.8, 1.8, 1.8]}, "migration_volume_Å3": {"r²SCAN": 2.5, "HSE06": 2.4, "PBEsol": 2.5}, "slopes_of_the_barrier": {"meV_per_%_of_biaxial_strain": {"(0 0 1), (0 1 0), (1 0 0)": {"r²SCAN": -17, "HSE06": -17, "PBEsol": -15}}, "meV_per_%_of_strain_under_uniaxial_stress": {"[1 1 0], [0 1 -1], [1 0 1]": {"r²SCAN": -28, "HSE06": -27, "PBEsol": -26}, "[1 -1 0], [1 0 -1], [0 1 1]": {"r²SCAN": 12, "HSE06": 11, "PBEsol": 11}}}, "classical_rates_with_an_assumed_prefactor_of_1e13_per_s": {"at_400_°C": {"log10_of_hops_per_s": {"r²SCAN": 7.6, "HSE06": 7.8, "PBEsol": 8.1}, "factor_at_1_GPa_of_pressure": {"r²SCAN": 0.77, "HSE06": 0.77, "PBEsol": 0.77}, "range_of_the_methods_in_decades": 0.5}, "at_1000_°C": {"log10_of_hops_per_s": {"r²SCAN": 10.2, "HSE06": 10.2, "PBEsol": 10.4}, "factor_at_1_GPa_of_pressure": {"r²SCAN": 0.87, "HSE06": 0.87, "PBEsol": 0.87}, "range_of_the_methods_in_decades": 0.3}}}, "agreement_of_the_methods": "Each of the defect's volumes and slopes has 3 methods. Of the 6 that aren't close to zero, they agree on every sign, and their range is a median 8% of the largest size.", "series_in_r²SCAN": {"hydrostatic_pressure": {"volume_change_%": [-1.5, 0.0, 1.5], "pressure_GPa": [1.31, 0.0, -1.22], "lowest_form": {"change_in_formation_energy_meV": [36, 0, -34], "mean_distance_from_He_to_its_4_nearest_Si_Å": [2.436, 2.448, 2.46]}, "saddle": {"change_in_formation_energy_meV": [55, 0, -54], "mean_distance_from_He_to_its_3_nearest_Si_Å": [2.361, 2.373, 2.384]}, "barrier_eV": [0.736, 0.716, 0.697]}, "biaxial_strain_on_(0 0 1)_unless_another_is_named": {"strain_%": [-2.0, -1.0, 0.0, 1.0, 2.0], "stress_GPa": [-3.53, -1.7, 0.0, 1.59, 3.07], "volume_change_per_unit_strain": 1.3, "lowest_form": {"change_in_formation_energy_meV": [67, 32, 0, -29, -54], "mean_distance_from_He_to_its_4_nearest_Si_Å": [2.428, 2.438, 2.448, 2.458, 2.469]}, "saddle": {"change_in_formation_energy_meV": [97, 48, 0, -47, -92], "mean_distance_from_He_to_its_3_nearest_Si_Å": [2.352, 2.362, 2.373, 2.383, 2.393]}, "barrier_eV": [0.746, 0.732, 0.716, 0.698, 0.679]}, "uniaxial_stress_along_[1 1 0]_unless_another_is_named": {"strain_%": [-1.0, 0.0, 1.0], "stress_GPa": [-1.63, 0.0, 1.55], "volume_change_per_unit_strain": 0.63, "lowest_form": {"change_in_formation_energy_meV": [15, 0, -14], "mean_distance_from_He_to_its_4_nearest_Si_Å": [2.443, 2.448, 2.453]}, "saddle": {"direction": ["[1 -1 0]", null, "[1 1 0]"], "change_in_formation_energy_meV": [2, 0, -42], "mean_distance_from_He_to_its_3_nearest_Si_Å": [2.37, 2.373, 2.38]}, "barrier_eV": [0.703, 0.716, 0.688]}}, "run_times": ["r²SCAN relaxation and search for lower states of the perfect supercell, in the DFT code (256 atoms): 131 s on 32 vCPUs (AMD EPYC).", "r²SCAN relaxation and search for lower states, in the DFT code (257 atoms): 289 s on 32 vCPUs (AMD EPYC).", "r²SCAN relaxations and searches for lower states under strain of the perfect supercell, in the DFT code, 4 runs (256 atoms): 213 to 426 s each on 32 vCPUs (AMD EPYC).", "r²SCAN relaxations and searches for lower states under strain, in the DFT code (257 atoms): 995 s on 32 vCPUs (AMD EPYC).", "r²SCAN saddle search and search for lower states, in the DFT code (257 atoms): 562 s on 32 vCPUs (AMD EPYC).", "r²SCAN saddle searches and searches for lower states under strain, in the DFT code (257 atoms): 2,216 s on 32 vCPUs (Intel Xeon).", "HSE06 relaxation and search for lower states of the perfect supercell, in the DFT code (256 atoms): 55 s on one H200.", "HSE06 relaxation and search for lower states, in the DFT code (257 atoms): 51 s on one H200.", "HSE06 saddle search and search for lower states, in the DFT code (257 atoms): 52 s on one H200.", "PBEsol relaxation and search for lower states of the perfect supercell, in the DFT code (256 atoms): 169 s on 16 vCPUs (AMD EPYC).", "PBEsol relaxation and search for lower states, in the DFT code (257 atoms): 162 s on 16 vCPUs (AMD EPYC).", "PBEsol saddle search and search for lower states, in the DFT code (257 atoms): 331 s on 16 vCPUs (Intel Xeon)."]}